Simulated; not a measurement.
{"formula": "WRh2Pt2", "space_group": "C2/m", "property": "plasma frequency and Fermi velocity", "method": {"name": "r²SCAN", "program": "The DFT code and BoltzTraP2 26.3.1", "known_error": "In our tests on 28 metals, its plasma frequencies missed the measured ones by 13% in the median and were mostly too high, most of all in the magnets Fe and FeSn, at 1.7 and 2.6 times the measured."}, "notes": ["BoltzTraP2 interpolated the bands from 6298 irreducible k-points. The sums over the Fermi surface are at 300 K, without spin–orbit coupling. The plasma frequency is Drude's, unscreened. All electrons are taken to have one mean free path λ, which isn't calculated. Correlations that make electrons heavier are left out."], "values": {"plasma_frequency_eV": 4.63, "rms_fermi_velocity_1e5_m_per_s": 3.38, "resistivity_times_mean_free_path_1e-16_ohm_m2": 8.39, "lowest_plasma_frequency_eV": 4.23, "highest_plasma_frequency_eV": 4.9, "resistivity_times_mean_free_path_along_best_axis_1e-16_ohm_m2": 7.54, "resistivity_times_mean_free_path_along_worst_axis_1e-16_ohm_m2": 9.7}, "structure": {"cell": {"a": 8.67, "b": 3.864, "c": 6.144, "beta": 134.65}, "sites": [["W", "2a", 0, 0, 0], ["Rh", "4i", 0.3927, 0, 0.1865], ["Pt", "4i", 0.2035, 0, 0.6027]], "relaxed_in": "r²SCAN", "starting_structure": "a calculated one from the Alexandria database"}, "ground_state": {"method": "r²SCAN", "program": "dft", "energy_above_hull_meV_per_atom": 49, "magnetic_order": "none"}, "notes_on_the_results": {"notes": ["The plasma frequency is 4.90 eV along b, 4.73 at 13° from c and 4.23 at 13° from the normal to the bc plane, with a root mean square of 4.63. On their own k-mesh, these sums have 1.05 states per eV and atom at the Fermi level.", "The resistivity times λ is 7.54 × 10⁻¹⁶ Ω m² along b, 8.22 along c and 9.70 normal to the bc plane, with a harmonic mean of 8.39."]}, "run_times": {"this_property": ["r²SCAN single point with band energies, 4 runs (5 atoms, 640 k-points): from 21 s to 34 s (both of those: bands at 320 k-points) on 4 vCPUs (Intel Xeon), summing to 1.8 min.", "r²SCAN single point with band energies, 7 runs (5 atoms, 640 k-points): from 7 s (bands at 1,575 k-points) to 12 s (bands at 779 k-points) on 16 vCPUs (AMD EPYC), summing to 63 s.", "BoltzTraP2, band interpolation and Boltzmann transport, 3 runs (5 atoms, 6 bands): from 6 s (296 irreducible k-points) to 37 s (2,295 irreducible k-points) on 4 vCPUs (Intel Xeon), summing to 51 s.", "BoltzTraP2, band interpolation and Boltzmann transport (5 atoms, 6 bands, 6,298 irreducible k-points): 95 s on 32 vCPUs (Intel Xeon).", "Together these used 78 vCPU-minutes."]}}